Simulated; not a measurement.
{"formula": "Mg6Se5S", "space_group": "C2/m", "property": "point defect", "of": {"defect": "F on Se's site", "site": ["Se", "4g", 0, 0.3331, 0]}, "method": {"name": "r²SCAN supercell at one k-point, searched from several starting structures in PBEsol, corrected for its size, and set against HSE06's band edges", "program": "VASP 6.6.1, with our DFT code for the band edges and the permittivity, and pydefect 0.10.1 for the correction", "known_error": "Twenty donors' levels were 0.15 eV from measured ones on average, but the seven deeper than 0.1 eV were 0.4 off and the worst 1.4; formation energies were 0.5 eV off for Schottky and Frenkel pairs, nearly all in halides, and a like calculation of neutral oxygen vacancies was 0.8 eV off."}, "notes": ["Aligned by the mean electrostatic potential, HSE06's valence-band top lies 0.34 eV below r²SCAN's, and its conduction-band bottom 0.10 eV below r²SCAN's, whose gap is 2.54 eV with the supercell's settings. Unless it is said below, a deep level stays put while those edges move, so its depth changes by that edge's shift.", "The remaining notes are on the crystal's structure and ground state.", "The gap in r²SCAN is typically 20 to 30% too narrow, by our tests."], "caution": "Some of these results are doubtful; see the notes after them.", "values": {"host_band_gap_eV": 2.78, "stable_charges": [1, 0], "transition_levels": [{"charges": "+1/0", "above_valence_band_eV": 2.76, "below_conduction_band_eV": 0.01, "kind": "shallow donor"}], "formation_energy_with_fermi_level_at_valence_band_top_eV": {"+1": -1.11, "0": 1.65, "-1": 5.12}, "formation_energy_with_fermi_level_in_mid_gap_eV": 0.28, "growth_for_these_energies": {"favours_the_defect": "most", "chemical_potentials_from_elements_at_0_K_eV": {"F": -5.75, "Se": -2.95}, "in_equilibrium_with": ["the phases into which the crystal would decompose, in its place", "elemental Mg", "solid MgSe from the Materials Project", "solid MgF₂ from the Materials Project"]}}, "structure": {"cell": {"a": 6.65, "b": 11.519, "c": 6.648, "beta": 109.47}, "sites": [["Mg", "4i", 0.2573, 0, 0.7463], ["Mg", "8j", 0.2447, 0.3375, 0.7469], ["Se", "2a", 0, 0, 0], ["Se", "4g", 0, 0.3331, 0], ["Se", "4h", 0, 0.1669, 0.5], ["S", "2d", 0, 0.5, 0.5]], "relaxed_in": "r²SCAN", "starting_structure": "a calculated one from the Alexandria database"}, "ground_state": {"method": "r²SCAN", "program": "our DFT code", "energy_above_hull_meV_per_atom": 16, "magnetic_order": "none"}, "notes_on_the_results": {"notes": ["Charges from +1 to −1 were calculated, in a supercell of 48 atoms whose images lie 10.2 Å apart. There, at one mean-value k-point, away from Γ, VASP relaxed 13 defect structures with PBEsol, and then, with r²SCAN, the best at each charge that the defect held. A relaxation stops, often at its first step in the second functional, once it is predicted to gain under 4 meV more in the first or 8 meV in the second, and that gain is counted. One that runs out of steps may have up to 50 meV left. The size correction (after Kumagai and Oba) uses a static permittivity of 17.1 to 17.2 by axis. Of three sites it is on the one that is lowest at a charge of +1, by 0.10 and 0.12 eV in PBEsol. Its other charges were started only there, and on another site its levels may differ.", "The level (+1/0) is shallow: no deeper state of its electron was found by a search that began in PBEsol, and a hydrogen-like model with a calculated band mass of 0.31 free-electron masses binds it by roughly 0.014 eV. No negative state was found to be stable in the gap (though the crossing (+1/−1) lies only 0.34 eV inside the conduction band).", "At a charge of +1, it has 3 Mg at 2.04 to 2.76 Å, where Se had 6 Mg at 2.70 to 2.77 Å (of which 3 Mg are now 3.03 to 3.60 Å away), and lies 0.8 Å off the site.", "At a charge of −1 it or the atoms near it can rearrange, but the best such structure that was found misses being stable by 0.69 eV where it comes nearest: it has 3 Mg at 2.02 to 2.07 Å, where Se had 6 Mg at 2.70 to 2.77 Å (of which 3 Mg are now 3.30 to 3.45 Å away), and lies 1.2 Å off the site.", "These energies put the crystal 16 meV per atom above its competing phases of other formulas, which is within the functional's error, so it is taken as level with them, which narrows the chemical potentials' range or fixes them.", "F₂ is taken as no richer than at 1000 K and 1 bar, and all else is at 0 K. With the Fermi level less than 1.11 eV above the valence-band top its energy is below zero, so it would form until it had pushed the Fermi level back.", "Only the nearest neighbours are listed, so longer bonds may be left out. HSE06 often makes so wide a gap too narrow, by a few tenths of an eV or, in the widest, by over 2 eV, so levels may lie further from one edge or both than is given, and one just inside the true gap may be missed. The edges' error also passes into the formation energies of charged states, and of those with a shallow or localised carrier."]}, "run_times": {"this_property": ["Our DFT code, r²SCAN single point (12 atoms, 36 k-points): 6 s on 4 vCPUs (AMD EPYC).", "Our DFT code, HSE06 single point with band energies (12 atoms, 36 k-points, bands at 2 k-points): 66 s on 16 vCPUs (AMD EPYC).", "Our DFT code, r²SCAN single point with band energies (12 atoms, 100 k-points, bands at 4 k-points): 13 s on 4 vCPUs (AMD EPYC).", "Our DFT code, r²SCAN DFPT Γ-point phonons, permittivity and Born charges with their ground state (12 atoms, 4×4×4 k-mesh, further k-points of its own for the field's response): 51 s on 16 vCPUs (AMD EPYC).", "pydefect, finite-size charge corrections, 12 runs: 2 to 3 s each on 4 vCPUs, summing to 31 s.", "Its runs, timed or not, include those on the perfect crystal, and any on an element, but not those behind its hull of competing phases."]}}